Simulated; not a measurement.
{"material": "amorphous Ga₉₅In₅ oxide", "nominal_atomic_percent": {"Ga": 38.0, "In": 2.0, "O": 60.0}, "how_its_cells_were_made": "The learned potential PET-MAD-S 1.6 cooled 6 melts of about 100 atoms (starting temperature 2800 to 3300 K) at 61 to 72 K/ps, with its pressure corrected to DFT's, to 45% of their starting temperature, and then to 300 K in a few ps. VASP, in r²SCAN+rVV10 without spin, then relaxed each glass's atoms and volume at 0 K. Springs kept the hot anions from pairing. So fast a quench leaves more disorder than a real glass has, and the composition may really crystallise or unmix.", "cell": "Number 3 of 6. One cell's values scatter about the glass's.", "atoms_in_the_cell": {"Ga": 38, "In": 2, "O": 60}, "structure": {"method": "A learned potential's quench, last relaxed in r²SCAN+rVV10 by our DFT code.", "cubic_cell_side_angstrom": 10.766, "positions_angstrom": {"Ga": [[8.92, 0.59, 4.06], [4.27, 7.47, 2.35], [3.82, 0.37, 10.28], [9.57, 2.03, 8.4], [0.26, 7.85, 8.65], [3.82, 1.05, 5.79], [5.85, 8.87, 8.69], [8.52, 9.81, 9.44], [7.61, 8.98, 6.29], [4.34, 8.73, 5.22], [10.29, 8.11, 0.88], [10.5, 9.96, 6.71], [1.21, 4.68, 9.03], [2.23, 8.99, 0.4], [4.09, 10.67, 2.71], [1.01, 9.96, 3.42], [3.96, 6.21, 10.32], [6.83, 1.71, 1.74], [3.24, 3.54, 0.76], [0.26, 3.34, 1.09], [4.77, 5.6, 5.11], [6.29, 0.95, 8.02], [9.83, 3.38, 4.45], [7.98, 5.87, 5.15], [6.62, 5.91, 7.93], [9.36, 5.23, 9.79], [8.99, 5.56, 2.16], [9.58, 8.28, 4.02], [2.78, 9.9, 7.8], [3.71, 6.77, 7.49], [1.17, 2.42, 6.62], [9.67, 0.68, 0.75], [1.51, 1.97, 3.44], [6.75, 3.29, 9.49], [3.57, 2.63, 8.48], [6.67, 9.35, 3.11], [5.86, 5.04, 2.5], [4.43, 2.82, 3.61]], "In": [[6.75, 3.01, 6.02], [7.04, 7.24, 0.3]], "O": [[6.6, 2.08, 0.0], [10.71, 6.01, 8.62], [5.1, 10.75, 9.05], [2.3, 2.13, 5.18], [4.57, 1.08, 4.08], [5.55, 6.83, 9.58], [2.76, 6.02, 8.9], [2.41, 10.12, 9.62], [7.71, 2.3, 7.99], [2.32, 0.36, 3.03], [5.33, 3.05, 8.34], [3.72, 10.12, 1.0], [6.85, 7.68, 7.47], [8.58, 1.34, 2.14], [9.38, 9.64, 0.44], [6.98, 9.07, 10.15], [4.13, 8.51, 7.97], [8.47, 9.63, 3.29], [0.97, 9.03, 1.84], [3.35, 7.46, 0.77], [10.75, 0.75, 3.9], [6.0, 0.09, 2.26], [4.83, 3.74, 5.13], [9.59, 8.95, 8.17], [6.07, 7.94, 2.08], [3.89, 8.9, 3.43], [9.68, 4.53, 0.82], [3.32, 10.03, 5.94], [5.96, 3.17, 2.61], [2.09, 3.55, 7.87], [0.32, 3.35, 3.03], [8.92, 10.28, 5.76], [7.53, 4.96, 9.33], [7.27, 5.53, 1.5], [3.0, 1.13, 7.55], [10.25, 3.57, 9.19], [0.46, 1.58, 0.87], [3.64, 7.05, 5.6], [5.63, 1.28, 6.35], [9.03, 4.97, 3.91], [0.34, 8.93, 4.78], [6.41, 5.84, 4.23], [4.23, 5.78, 3.1], [3.0, 2.93, 2.46], [1.63, 4.26, 0.12], [3.45, 2.17, 10.3], [8.31, 2.26, 4.71], [8.62, 7.54, 5.39], [9.7, 7.24, 2.48], [7.21, 10.12, 7.82], [1.22, 8.91, 7.4], [0.04, 1.03, 7.34], [0.88, 7.93, 10.36], [10.6, 3.5, 6.06], [4.57, 4.77, 0.52], [9.07, 0.83, 9.72], [7.59, 4.86, 6.6], [6.18, 9.08, 4.96], [9.07, 6.94, 10.61], [5.01, 5.55, 7.08]]}}, "density": {"method": "The volume that VASP's r²SCAN+rVV10 gave after the learned potential's quench.", "known_error": "It was 4% from the measured density (root mean square) in 45 oxide glasses and dense films.", "g_per_cm3": 5.11}, "thermal_conductivity": {"method": "Calculated by the harmonic theory of Allen and Feldman, in r²SCAN+rVV10 without spin, by our plane-wave PAW DFT code. That relaxed the cell's atoms again at its volume, to 0.003 eV/Å, and found its force constants by perturbation theory, at 500 eV and Γ. They were interpolated to 4×4×4 wavevectors, with the long-ranged forces of the Born charges. A mode's diffusivity sums its couplings to the others by the heat flux, and we gave that sum's delta function a Gaussian's standard deviation of 1.1 meV, which is four spacings of the lower half of the modes. The modes have Bose–Einstein statistics, and the structure is frozen at every temperature. Anharmonicity, the long free paths of sound waves, any electrons' heat and a film's interfaces are left out.", "known_error": "It usually reads low, and it failed its check on films. For about 55 bulk oxide glasses at room temperature, it gave a median 0.8 of the measured value, and 0.65 to 1.1 for eight in ten. About a quarter of those were measured as diffusivities, which we multiplied by our own heat capacities. For 19 oxide and nitride films the median was 0.8 too, but that range was 0.5 to 1.6, and it predicted the changes between one laboratory's films no better than assuming none. In–Zn and In–Ga–Zn oxides read 0.45 to 0.75, and no oxide of Hf or Zr could be checked. Other temperatures are nearly unchecked, and the cold values can be much lower still, as Si₃N₄'s was at 100 K.", "at_300_k_w_per_m_k": 0.81, "along_x_y_and_z_at_300_k_w_per_m_k": [0.762, 0.845, 0.823], "by_temperature_w_per_m_k": {"100 K": 0.45, "150 K": 0.597, "200 K": 0.695, "250 K": 0.762, "300 K": 0.81, "400 K": 0.87, "500 K": 0.903, "600 K": 0.923}}, "dielectric_response": {"method": "Perturbation theory in r²SCAN+rVV10 by our DFT code, on a shifted 2×2×2 mesh, with the ions' part from the harmonic modes at Γ. One soft mode can dominate that part in a cell.", "known_error": "These weren't themselves checked against measurements. In 356 oxide cells both constants were a median 2% above those of a method in VASP, whose static constant erred by about 25% against measured oxides. That one was 1.6 to 1.8 times too high for five of nine films with much La or Zr, and only 0.4 to 0.6 of the four highest measured constants, those of Nb₂O₅, SrTa₂O₆, LaLuO₃ and a bismuth borate.", "electronic_dielectric_constant": 3.49, "static_dielectric_constant": 11.5, "mean_born_charges_e": {"Ga": 2.9, "In": 3.18, "O": -1.95}}, "run_times": ["r²SCAN+rVV10 relaxation, perturbation theory with a field and Allen–Feldman sums in our DFT code (100 atoms): 998 s on 16 vCPUs (AMD EPYC)."]}